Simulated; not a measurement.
{"formula": "Hf2Co2Ni5", "space_group": "C2/m", "property": "relaxed structure and formation energy", "method": {"name": "r²SCAN", "program": "dft", "known_error": "On magnetic metals in our tests, it missed measured formation enthalpies by 0.08 eV per atom and volumes by 2% on average. Its competing phases and elements may have used any of our builds. Put on one zero, their energies agreed within 0.13 meV per atom in nine of ten, but about one magnetic run in fifty ended in another state."}, "notes": ["A learned potential took the relaxation's first steps, and DFT finished it. No distortion of lower symmetry was looked for, except any that an order of spins or orbitals brings, so the crystal may be unstable against one.", "The values with spin–orbit coupling rest on a further run, with no atom moved and the spins started along c. All the others leave it out.", "The hull is built from a list of measured and predicted phases of these elements, in the same method. Most of those were relaxed by a learned potential and then loosely by DFT, which in a few left the potential's cell as it was.", "In our tests the cohesive energies of 22 transition metals missed by 0.4 eV per atom on average, and a compound carries its elements' errors in proportion.", "The states at the Fermi level are averaged over about 0.1 eV.", "A label such as Ni1 counts that element's sites, in the structure's order.", "The formation energy is relative to hcp Hf, ferromagnetic fcc Co (lower in r²SCAN than its usual form) and ferromagnetic fcc Ni.", "Our list of phases has no other structure of this formula, so none was compared.", "r²SCAN puts the magnetic metals Cr, Fe and Co too low in energy beside many of their compounds, so one that has been made can seem unstable, most of all where that element is among its competing phases. In our tests, the formation energies of CoSb, Co₂P, Zr₂Co, HfCo₂, FeGe, FeSi and Cr₃Si lay about 0.1 to 0.2 eV per atom above measured ones, but those of Pt's alloys with Cr or Fe (CrPt₃, FePt, FePt₃ and Fe₃Pt) lay about as far below.", "r²SCAN can give a metal moments that are too large, or that the real one lacks, and can choose the wrong order."], "caution": "Some of these results are doubtful; see the notes after them.", "structure": {"cell": {"a": 4.6, "b": 8.156, "c": 6.283, "beta": 106.4}, "sites": [["Hf", "4i", 0.3911, 0, 0.7295], ["Co", "4e", 0.25, 0.25, 0], ["Ni", "2a", 0, 0, 0], ["Ni", "8j", 0.1339, 0.1645, 0.3462]], "relaxed_in": "r²SCAN", "before_relaxation": {"source": "a calculated one, made by putting other elements into a structure from the Materials Project or the Crystallography Open Database and relaxing it with the learned potential PET-OMat", "space_group": "C2/m", "cell": {"a": 4.613, "b": 8.2, "c": 6.284, "beta": 105.92}, "sites": [["Hf", "4i", 0.3922, 0, 0.7305], ["Co", "4e", 0.25, 0.25, 0], ["Ni", "2a", 0, 0, 0], ["Ni", "8j", 0.1306, 0.1653, 0.3444]]}}, "values": {"formation_energy_eV_per_atom": -0.365, "energy_above_hull_meV_per_atom": 43, "cohesive_energy_eV_per_atom": 5.41, "band_gap_eV": 0.0, "states_at_fermi_level_per_eV_per_atom": 0.64, "unenhanced_sommerfeld_coefficient_mJ_per_K2_per_mol_of_atoms": 1.52, "density_g_per_cm3": 11.28, "volume_Å3_per_atom": 12.56, "magnetic_order": "antiferromagnetic", "kind_of_order_is_decided_in_this_method": false, "net_moment_μB_per_formula_unit": 0.0, "formation_energy_with_spin_orbit_eV_per_atom": -0.368, "band_gap_with_spin_orbit_eV": 0.0, "states_at_fermi_level_with_spin_orbit_per_eV_per_atom": 0.65, "dimensions_of_bonding": 3, "is_polar": false, "nearest_neighbours_Å": {"Co–Co": 2.3, "Co–Ni": 2.34, "Ni–Ni": 2.38, "Hf–Ni": 2.69}, "neighbours": {"Hf": "10 Ni at 2.69 to 2.84 Å, 4 Co (2 at 2.84 and 2 at 2.86 Å) and 2 Hf at 3.26 and 3.31 Å", "Co": "2 Co at 2.30 Å, 6 Ni (2 at 2.34 and 4 at 2.48 Å) and 4 Hf (2 at 2.84 and 2 at 2.86 Å) [icosahedron]", "Ni1": "4 Co at 2.34 Å, 4 Ni at 2.48 Å and 4 Hf (2 at 2.80 and 2 at 2.84 Å) [icosahedron]", "Ni2": "6 Ni at 2.38 to 2.69 Å, 2 Co at 2.48 Å and 4 Hf (1 at 2.69, 2 at 2.72 and 1 at 2.77 Å)"}, "lowest_mixture_of_other_formulas": [{"formula": "HfNi3", "space_group": "P6_3/mmc", "share_of_atoms": 0.741, "formation_energy_eV_per_atom": -0.501}, {"formula": "Hf6Co23", "space_group": "Fm-3m", "share_of_atoms": 0.179, "formation_energy_eV_per_atom": -0.211, "structure_is_from": "the Materials Project"}, {"formula": "Co", "share_of_atoms": 0.08}], "energy_above_that_mixture_meV_per_atom": 43}, "notes_on_the_results": {"notes": ["The magnetic order is undecided, since the lowest states are too close to rank with confidence."]}, "run_times": {"relaxation_and_ground_state": ["The learned potential PET-OMat, first guess at the structure, which DFT may not use (9 atoms): 11 s on 4 vCPUs (AMD EPYC).", "r²SCAN single point, 2 runs (9 atoms): 16 s (80 k-points, spin-polarised) and 17 s (486 k-points, light settings) on 4 vCPUs (AMD EPYC).", "r²SCAN single point, 18 runs (spin-polarised): from 13 s (9 atoms, 486 k-points, light settings) to 64 s (18 atoms, 384 k-points) on 16 vCPUs (AMD EPYC), summing to 10 min.", "r²SCAN relaxation, 3 runs (spin-polarised): from 34 s (9 atoms, 384 k-points, 6 steps) to 60 s (18 atoms, 384 k-points, 5 steps) on 16 vCPUs (AMD EPYC), summing to 2.3 min.", "r²SCAN single point with band energies (18 atoms, 384 k-points, bands at 288 k-points, spin-polarised): 1.7 min on 16 vCPUs (AMD EPYC).", "r²SCAN single point with density of states (18 atoms, 105 k-points, 840-point k-mesh for the density of states, spin-polarised): 45 s on 16 vCPUs (AMD EPYC).", "r²SCAN+SOC single point with density of states (18 atoms, 105 k-points, 840-point k-mesh for the density of states): 3.1 min on 16 vCPUs (AMD EPYC).", "Together these used 4.8 vCPU-hours."]}}